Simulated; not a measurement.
{"formula": "K6ZnF12", "space_group": "R-3", "property": "Bader charges", "method": {"name": "r²SCAN, with Bader's analysis of the density", "program": "our DFT code", "known_error": "In our tests on over 100 crystals, our DFT code's and VASP's mean charges of an element differed by 0.01 e in the median, and by about 0.3 e at most, in perchlorates, where our DFT code's match a calculation with all the electrons."}, "notes": ["Sites are numbered by element in the order of the structure's list, and are given only where an element's atoms differ by 0.05 e or more.", "A Bader charge is not an oxidation state: in a salt it's usually smaller, and in an alloy it also counts how the atoms share the space.", "Our own script averages the atoms' charges, and gives any maximum of the density on a bond between two like atoms of a non-metal or metalloid to those atoms.", "Electrons between the atoms, as in an electride, count as an atom's unless the density has a maximum there.", "The remaining notes are on the crystal's structure and ground state.", "r²SCAN can give a metal moments that are too large, or that the real one lacks, and can choose the wrong order."], "caution": "The crystal's structure or ground state is in some doubt; see the notes after the results.", "values": {"mean_charges_e": {"K": 0.9, "Zn": 1.71, "F": -0.59}, "charges_of_unlike_sites_e": {"F1": -0.73, "F2": -0.45}, "mean_basin_volumes_Å3": {"K": 19.4, "Zn": 7.6, "F": 16.7}}, "structure": {"cell": {"a": 10.838, "c": 10.237}, "sites": [["K", "18f", 0.0573, 0.4852, 0.3271], ["Zn", "3a", 0, 0, 0], ["F", "18f", 0.0349, 0.1651, 0.8948], ["F", "18f", 0.0673, 0.4934, 0.0603]], "relaxed_in": "r²SCAN", "starting_structure": "a calculated one from the Alexandria database"}, "ground_state": {"method": "r²SCAN", "program": "our DFT code", "energy_above_hull_meV_per_atom": 50, "magnetic_order": "ferromagnetic"}, "notes_on_the_results": {"notes": ["The basins leave out 7% of the cell, where the density is under 0.001 electrons per bohr³.", "The remaining notes are on the crystal's structure and ground state.", "Its largest moments lie on anions, and r²SCAN could have missed a gap that needs a distortion, or an order of the orbitals or charges.", "The ground state's Fermi level lies less than 0.1 eV above a gap of about 0.6 eV, with 1 electron between them for every 19 atoms, and less than 0.1 eV below a gap of about 0.6 eV, with 1 hole between them for every 19 atoms. The crystal's carriers and moments are those of holes in its anions' p bands. A functional without exact exchange spreads such holes too far, and so can a hybrid on the same symmetric structure. A real crystal would probably trap them, on single anions or in bonds between two, and not be a magnetic metal."]}, "run_times": {"this_property": ["Our DFT code, r²SCAN single point with Bader charges (19 atoms, 324 k-points, spin-polarised): 1.7 min on 16 vCPUs (Intel Xeon)."]}}